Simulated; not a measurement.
{"formula": "LaAuGa", "space_group": "Pnma", "property": "electric field gradients and quadrupole couplings", "method": {"name": "r²SCAN", "program": "dft", "known_error": "These runs use's own PAW data, which differ from the ground state's."}, "notes": ["The gradients are for atoms at rest. Vzz is the tensor's principal value of largest size. A coupling is the size of eQVzz/h, for the isotope's tabulated quadrupole moment Q (Stone, IAEA, INDC(NDS)-0833, 2021).", "Spin–orbit coupling is left out, which can move the gradients at and beside Au. In our tests it moved some heavy elements' by next to nothing, and Bi's in Bi₂Se₃ by over half."], "caution": "Some of these results are doubtful; see the notes after them.", "values": {"sites": {"La": {"Vzz_1e21_V_per_m2": 1.98, "asymmetry": 0.27, "isotope": "139La", "quadrupole_coupling_size_MHz": 9.85, "highest_NQR_line_MHz": 2.1}, "Au": {"Vzz_1e21_V_per_m2": 23.7, "asymmetry": 0.23, "Vzz_axis": "at 86° to its shortest bond (to Ga)", "isotope": "197Au", "quadrupole_coupling_size_MHz": 313, "highest_NQR_line_MHz": 158}, "Ga": {"Vzz_1e21_V_per_m2": 7.1, "asymmetry": 0.04, "isotope": "69Ga", "quadrupole_coupling_size_MHz": 29.4, "highest_NQR_line_MHz": 14.7}}}, "structure": {"cell": {"a": 7.648, "b": 4.628, "c": 7.905}, "sites": [["La", "4c", 0.0038, 0.25, 0.2179], ["Au", "4c", 0.2866, 0.25, 0.9167], ["Ga", "4c", 0.1958, 0.25, 0.5838]], "relaxed_in": "r²SCAN", "starting_structure": "a calculated one from the Alexandria database"}, "ground_state": {"method": "r²SCAN", "program": "dft", "energy_above_hull_meV_per_atom": 43, "magnetic_order": "none"}, "notes_on_the_results": {"notes": ["By Löwdin's projections in the DFT code, Au's d orbitals hold 9.52 electrons, and dxy + dx²−y² − (dxz + dyz)/2 − dz² is −0.03, with z along the axis of Vzz. These counts move charge from anions to cations, so they compare only between sites with like neighbours, and to about 0.03 electron. A positive imbalance makes Vzz more positive, but uneven p orbitals, which aren't counted, often outweigh it.", "The gradient at Au is less sure than the known error says. Those of linear gold(I) were 11 to 38% too small, and those of square-planar gold(III) up to 1.9 mm/s off, most of all where the measured one is near zero.", "At La and Ga, a coarser mesh of k-points may change the gradient by up to a quarter, or by 0.04 × 10²¹ V/m² where it is small.", "The remaining notes are on the crystal's structure and ground state.", "The crystal lies 43 meV per atom above another structure of this formula, one from Alexandria in space group Imm2."]}, "run_times": {"this_property": ["r²SCAN single point with electric field gradients (12 atoms, 686 k-points): 1.8 min on 4 vCPUs (Intel Xeon).", "r²SCAN single point with electric field gradients on a coarser k-mesh as a check (12 atoms, 320 k-points): 81 s on 4 vCPUs (Intel Xeon).", "r²SCAN single point (12 atoms, 320 k-points): 30 s on 16 vCPUs (Intel Xeon).", "Together these used 21 vCPU-minutes."]}}